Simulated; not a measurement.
{"material": "amorphous SiO₂/largely crystalline HfO₂ with an oxide layer of 50% Al and 50% B", "family": "dipole layers between amorphous silica and largely crystalline hafnia", "design": {"dopant": "Al", "codopant": "B", "share": 50}, "added_cations_1e14_per_cm2": {"Al": 3.63, "B": 3.63}, "method": "Learned potentials made this structure. NEP89 quenched the two films, and PET-MAD relaxed them, and then, with every mass set to 25 u, melted the middle of the stack at 5000 K, held it at 3200 K for 4.5 ps, cooled it to 1400 K in 9 ps and then to 100 K, and relaxed it. r²SCAN at 500 eV (PAW, Γ point, dipole correction) then relaxed it for up to 12 steps, towards 0.12 eV/Å. Atoms tagged 0 stayed where the potentials put them, and those tagged 2 moved as one body. The undoped stacks' and crystalline oxides' values were calculated beforehand in the DFT code, with the same PAW files. A threshold shift is the vacuum step of a blank, which is the same stack with a layer of HfO₂, less this stack's.", "check_against_measurements": "This method missed its check: for six elements, differences between mean shifts were 0.32 V off, where 0.25 was allowed and predicting no change gives 0.44. That supports a large change's direction, and not its size. The other quantities are unchecked. Measured with Al alone, in other stacks: +40 mV for each 10¹⁴/cm² (Suarez-Segovia et al., IEEE Electron Device Letters), and +0.12 V for 0.56 nm of its oxide (Zheng et al., IEEE Transactions on Electron Devices, 2022). No measured shift was compared for B.", "limits": "There is no silicon channel, gate metal or fixed charge, and the layer was put at the interface by hand. The potentials have no explicit long-range electrostatics. PET-MAD's energies favour large dipoles more than r²SCAN's do, so it probably exaggerates differences between layers. The slab's free faces can set its gap. The melt's height is fixed by an assumed volume for each oxide, which the added thickness mostly repeats.", "note": "This is one small glass. Its step scatters from glass to glass by 0.6 to 1.2 V, depending on the layer, so only the mean of many is a prediction. A state's shares are as the DFT code divides it among the atoms, and another division would give other shares.", "zero_of_the_shifts": "The blank only adds HfO₂ to HfO₂, which should shift nothing, yet its vacuum step lies 0.26 ± 0.05 V from that of the stack with no layer, for an unknown cause. So the zero of these shifts is unsure by about that much, and those from the blank were mostly more negative than the measured ones.", "threshold_shift_of_all_cells_V": {"mean": 0.003, "standard_error": 0.094, "cells": 128, "mean_from_the_stack_with_no_layer": 0.268}, "r2SCAN": {"vacuum_step_hafnia_less_silica_eV": -1.944, "slab_gap_eV": 4.276, "highest_filled_state_shares": {"Si": 0.02, "O": 0.96, "Hf": 0.02, "Al": 0.0, "B": 0.0}, "lowest_empty_state_shares": {"Si": 0.0, "O": 0.39, "Hf": 0.6, "Al": 0.0, "B": 0.0}, "threshold_shift_V": 0.091, "largest_force_left_eV_per_angstrom": 0.072, "dopants": {"Al": {"effective_coordination_number": 3.72, "oxygen_bond_angstrom": 1.737, "share_of_its_oxygens_on_Si": 0.27, "share_of_its_oxygens_on_Hf": 0.6}, "B": {"effective_coordination_number": 2.71, "oxygen_bond_angstrom": 1.343, "share_of_its_oxygens_on_Si": 0.36, "share_of_its_oxygens_on_Hf": 0.45}}, "Si_O_Si_bridges": 43, "oxygens_on_one_Si": 10, "O_O_bonds": 0}, "structure_from_the_learned_potentials": {"cell_angstrom": [10.5, 10.5, 28.0], "elements": "Si Si Si O O O O O Si O O O O O O O O O Si O Si O O O Si O O O O O Si O Si O O Si Si O Si Si Si O O O Si O O O Si O O Si O Si Si O O O O O O O O Si O O O Si Si O Si Si Hf O O Hf Hf O Hf O O O O O O Hf O Hf O Hf Hf O O Hf Hf O O O O Hf O O Hf O O O O Hf Hf Hf O Hf O O O O O Hf O O O O O Hf O Hf Hf O Hf O O O Hf O Hf O O O O O Hf O O O Al O O Al B O B B Al O O O B O O Al O O O O", "tags": "10100011001001011011010010101011010110001111011001101101000110010101100012212221222112122222121212221112112111221111212111212122111122222121112111111111111111111111", "positions_angstrom": [[4.925, 8.369, 11.1], [5.356, 6.507, 5.692], [5.602, 1.519, 9.113], [4.18, 5.397, 5.531], [1.628, 4.806, 5.46], [1.114, 8.47, 7.626], [4.396, 1.635, 10.225], [5.559, 4.86, 12.172], [8.049, 5.33, 5.904], [6.78, 2.412, 8.357], [0.116, 8.995, 15.016], [6.089, 2.103, 5.84], [2.906, 4.525, 7.755], [2.744, 0.924, 12.237], [0.042, 10.028, 5.827], [7.599, 3.243, 10.856], [4.15, 7.072, 11.731], [6.75, 5.894, 5.099], [2.916, 5.581, 8.971], [8.905, 9.003, 12.178], [1.043, 8.726, 6.034], [5.5, 7.988, 9.613], [2.514, 9.02, 5.475], [9.442, 9.755, 8.16], [0.483, 1.662, 9.371], [4.476, 9.098, 7.378], [3.882, 9.605, 10.796], [7.927, 3.803, 6.412], [0.425, 0.302, 12.402], [8.487, 1.21, 6.609], [0.348, 4.637, 10.196], [1.837, 0.826, 9.828], [0.017, 8.71, 8.784], [0.297, 4.682, 11.803], [3.513, 2.834, 5.818], [7.836, 1.069, 14.048], [8.017, 1.682, 10.838], [0.571, 7.324, 5.374], [4.574, 1.642, 6.191], [4.758, 7.742, 8.212], [3.218, 0.604, 10.722], [9.505, 1.408, 10.12], [6.208, 8.734, 12.024], [7.307, 10.021, 14.052], [0.358, 5.767, 5.812], [0.848, 3.2, 9.662], [0.416, 9.102, 10.337], [5.62, 6.753, 7.275], [9.351, 6.058, 8.338], [1.49, 5.7, 9.726], [9.379, 4.976, 9.549], [4.083, 9.208, 5.797], [4.037, 5.092, 10.03], [1.426, 4.128, 12.854], [9.804, 0.37, 7.031], [9.589, 7.437, 9.073], [4.896, 7.964, 5.073], [0.142, 5.61, 7.433], [4.504, 1.344, 7.796], [6.784, 0.814, 10.109], [2.893, 4.676, 12.341], [0.369, 1.413, 7.736], [4.37, 0.25, 5.374], [4.16, 5.421, 11.628], [9.456, 5.36, 5.077], [0.87, 8.267, 12.875], [3.315, 7.041, 8.378], [0.006, 9.284, 11.926], [7.503, 8.768, 13.028], [8.207, 6.273, 7.224], [3.06, 4.377, 6.132], [7.349, 2.369, 6.821], [8.159, 5.049, 18.687], [9.884, 5.256, 22.871], [6.387, 8.063, 22.926], [9.733, 7.644, 17.214], [1.138, 9.214, 22.495], [9.886, 0.006, 22.872], [8.135, 3.963, 22.5], [4.401, 3.918, 16.816], [1.136, 7.744, 21.105], [1.134, 5.219, 20.913], [2.885, 5.256, 22.866], [8.384, 3.903, 16.906], [0.343, 0.611, 17.08], [2.886, 1.38, 21.396], [9.721, 6.375, 15.718], [8.138, 9.213, 22.5], [6.383, 2.813, 22.927], [6.385, 1.377, 21.402], [1.135, 3.964, 22.495], [8.133, 2.492, 21.113], [9.716, 9.096, 19.133], [2.887, 6.63, 21.397], [8.095, 10.35, 18.722], [4.644, 10.469, 20.914], [3.066, 9.144, 18.907], [2.887, 8.066, 22.922], [4.641, 5.22, 20.915], [4.636, 3.964, 22.497], [6.414, 6.374, 19.362], [1.174, 3.264, 17.329], [0.928, 10.078, 18.818], [8.136, 7.743, 21.111], [6.368, 3.954, 18.572], [6.784, 2.034, 14.858], [8.135, 5.216, 20.916], [2.889, 7.673, 17.548], [7.965, 5.817, 14.991], [3.033, 2.437, 17.494], [4.638, 7.744, 21.108], [9.884, 1.378, 21.399], [1.942, 7.498, 14.876], [9.858, 1.167, 19.27], [9.947, 6.34, 18.891], [6.287, 9.132, 18.354], [8.135, 10.467, 20.917], [6.531, 2.784, 16.699], [6.385, 5.254, 22.874], [1.058, 8.497, 17.503], [7.53, 7.425, 13.952], [7.958, 1.438, 17.428], [1.134, 10.469, 20.913], [9.793, 2.419, 17.586], [9.889, 8.065, 22.923], [4.729, 10.483, 18.798], [4.639, 9.214, 22.497], [1.134, 2.493, 21.106], [1.2, 4.91, 18.726], [6.411, 0.932, 19.417], [7.733, 6.668, 17.267], [2.841, 6.41, 19.254], [6.387, 6.627, 21.4], [4.636, 2.494, 21.107], [9.885, 6.628, 21.398], [6.386, 0.004, 22.876], [2.887, 0.006, 22.865], [8.694, 9.365, 16.845], [2.884, 2.816, 22.921], [3.03, 3.868, 18.996], [4.67, 5.084, 18.81], [2.826, 1.153, 19.052], [9.886, 2.815, 22.924], [9.848, 3.855, 19.027], [6.316, 7.444, 17.958], [4.771, 6.736, 17.483], [4.927, 1.46, 17.39], [9.842, 10.306, 15.804], [1.427, 1.24, 12.518], [8.127, 4.618, 13.495], [3.331, 10.445, 15.976], [0.977, 8.249, 14.255], [2.097, 5.797, 15.225], [3.807, 9.334, 16.356], [6.148, 4.783, 15.624], [9.225, 1.134, 14.897], [4.773, 4.826, 15.747], [8.04, 1.387, 12.459], [1.812, 5.902, 17.025], [7.128, 4.202, 12.181], [2.796, 1.074, 15.798], [1.203, 4.644, 14.342], [3.847, 5.497, 15.096], [1.153, 2.52, 12.868]]}, "structure_after_r2SCAN": {"cell_angstrom": [10.5, 10.5, 28.0], "elements": "Si Si Si O O O O O Si O O O O O O O O O Si O Si O O O Si O O O O O Si O Si O O Si Si O Si Si Si O O O Si O O O Si O O Si O Si Si O O O O O O O O Si O O O Si Si O Si Si Hf O O Hf Hf O Hf O O O O O O Hf O Hf O Hf Hf O O Hf Hf O O O O Hf O O Hf O O O O Hf Hf Hf O Hf O O O O O Hf O O O O O Hf O Hf Hf O Hf O O O Hf O Hf O O O O O Hf O O O Al O O Al B O B B Al O O O B O O Al O O O O", "tags": "10100011001001011011010010101011010110001111011001101101000110010101100012212221222112122222121212221112112111221111212111212122111122222121112111111111111111111111", "positions_angstrom": [[4.925, 8.368, 11.082], [5.356, 6.507, 5.692], [5.606, 1.496, 9.08], [4.18, 5.397, 5.531], [1.628, 4.806, 5.46], [1.114, 8.47, 7.626], [4.436, 1.615, 10.232], [5.581, 4.841, 12.112], [8.049, 5.33, 5.904], [6.78, 2.412, 8.357], [0.148, 9.118, 14.824], [6.089, 2.103, 5.84], [2.906, 4.525, 7.755], [2.764, 0.905, 12.222], [0.042, 10.028, 5.827], [7.542, 3.198, 10.726], [4.162, 7.063, 11.71], [6.75, 5.894, 5.099], [2.927, 5.583, 8.958], [8.92, 9.031, 12.08], [1.043, 8.726, 6.034], [5.509, 7.984, 9.606], [2.514, 9.02, 5.475], [9.442, 9.755, 8.16], [0.514, 1.675, 9.343], [4.476, 9.098, 7.378], [3.872, 9.59, 10.777], [7.927, 3.803, 6.412], [0.442, 0.299, 12.376], [8.487, 1.21, 6.609], [0.362, 4.638, 10.144], [1.863, 0.847, 9.824], [0.017, 8.71, 8.784], [0.293, 4.667, 11.743], [3.513, 2.834, 5.818], [7.832, 1.16, 13.846], [8.014, 1.654, 10.679], [0.571, 7.324, 5.374], [4.574, 1.642, 6.191], [4.758, 7.742, 8.212], [3.242, 0.598, 10.702], [9.525, 1.415, 10.036], [6.201, 8.78, 11.989], [7.36, 10.097, 13.957], [0.358, 5.767, 5.812], [0.884, 3.21, 9.619], [0.463, 9.136, 10.293], [5.62, 6.753, 7.275], [9.351, 6.058, 8.338], [1.502, 5.712, 9.712], [9.379, 4.96, 9.529], [4.083, 9.208, 5.797], [4.08, 5.103, 9.98], [1.446, 4.112, 12.746], [9.804, 0.37, 7.031], [9.6, 7.431, 9.09], [4.896, 7.964, 5.073], [0.142, 5.61, 7.433], [4.504, 1.344, 7.796], [6.8, 0.728, 9.995], [2.912, 4.623, 12.223], [0.369, 1.413, 7.736], [4.37, 0.25, 5.374], [4.187, 5.414, 11.577], [9.456, 5.36, 5.077], [0.9, 8.255, 12.752], [3.315, 7.041, 8.378], [0.013, 9.303, 11.851], [7.523, 8.824, 12.944], [8.207, 6.273, 7.224], [3.06, 4.377, 6.132], [7.349, 2.369, 6.821], [8.15, 5.276, 18.292], [9.885, 5.504, 22.437], [6.388, 8.31, 22.492], [9.726, 7.878, 16.862], [1.138, 9.462, 22.061], [9.887, 0.254, 22.438], [8.136, 4.211, 22.066], [4.372, 4.162, 16.422], [1.137, 7.992, 20.671], [1.135, 5.467, 20.479], [2.886, 5.504, 22.432], [8.388, 4.172, 16.445], [0.432, 0.819, 16.694], [2.887, 1.628, 20.962], [9.853, 6.517, 15.455], [8.139, 9.461, 22.065], [6.384, 3.061, 22.493], [6.386, 1.625, 20.968], [1.136, 4.212, 22.06], [8.134, 2.74, 20.679], [9.713, 9.347, 18.759], [2.888, 6.878, 20.962], [8.098, 10.598, 18.32], [4.645, 10.717, 20.48], [3.125, 9.385, 18.406], [2.888, 8.314, 22.488], [4.642, 5.468, 20.481], [4.637, 4.211, 22.063], [6.391, 6.633, 18.929], [1.172, 3.49, 16.948], [0.96, 10.287, 18.425], [8.137, 7.991, 20.676], [6.366, 4.206, 18.162], [6.748, 2.172, 14.52], [8.136, 5.464, 20.482], [2.905, 7.921, 17.027], [8.114, 5.822, 14.773], [3.013, 2.677, 17.102], [4.639, 7.992, 20.674], [9.884, 1.625, 20.965], [2.047, 7.692, 14.766], [9.871, 1.41, 18.833], [9.944, 6.569, 18.538], [6.295, 9.368, 17.923], [8.136, 10.715, 20.483], [6.491, 2.996, 16.336], [6.386, 5.502, 22.44], [1.06, 8.631, 17.237], [7.586, 7.481, 13.838], [7.953, 1.716, 17.059], [1.135, 10.717, 20.478], [9.803, 2.644, 17.139], [9.89, 8.313, 22.488], [4.74, 10.711, 18.368], [4.64, 9.462, 22.063], [1.134, 2.74, 20.671], [1.202, 5.128, 18.333], [6.409, 1.183, 18.986], [7.759, 6.889, 16.885], [2.884, 6.664, 18.837], [6.388, 6.875, 20.966], [4.637, 2.742, 20.673], [9.886, 6.876, 20.964], [6.387, 0.252, 22.441], [2.888, 0.254, 22.431], [8.709, 9.624, 16.493], [2.885, 3.064, 22.486], [3.033, 4.09, 18.611], [4.631, 5.357, 18.377], [2.824, 1.383, 18.65], [9.887, 3.063, 22.49], [9.818, 4.076, 18.586], [6.317, 7.684, 17.508], [4.788, 6.979, 17.012], [4.904, 1.695, 16.973], [9.894, 10.511, 15.484], [1.449, 1.234, 12.475], [8.236, 4.666, 13.242], [3.358, 10.752, 15.503], [1.03, 8.355, 14.111], [2.18, 5.928, 14.913], [3.806, 9.621, 15.854], [6.172, 4.919, 15.246], [9.229, 1.363, 14.664], [4.805, 5.018, 15.334], [8.085, 1.332, 12.268], [1.943, 6.042, 16.678], [7.142, 4.192, 12.037], [2.821, 1.383, 15.343], [1.238, 4.707, 14.206], [3.912, 5.693, 14.642], [1.171, 2.513, 12.812]]}, "run_times": ["melt and quench of 2 cells with the learned potential PET-MAD, 64 runs (164 atoms): 2,103 to 6,297 s each on 4 vCPUs (AMD EPYC, Intel Xeon).", "r²SCAN relaxation, 128 runs (164 atoms): 118 to 925 s each on 16 vCPUs (AMD EPYC, Intel Xeon).", "HSE06 single point, 4 runs (164 atoms): 369 to 558 s each on 16 vCPUs (AMD EPYC)."]}